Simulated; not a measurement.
{"subject": "A step of wet etching: the Si–C bond of Si(OH)₃–CH₂SiH₃, attacked in water by water, with no further water molecules", "context": "The cluster is a free molecule that stands for one site of SiC or SiCO, with no lattice to hold it. The etchant is met in rinses and every aqueous bath. Clusters and etchants are crossed systematically, so this needn't be a workable etch, and one step's rate isn't a film's etch rate.", "cluster_smiles": "O[Si:1](O)(O)[CH2:2][SiH3]", "etchant_smiles": "[OH2:3]", "numbered_atoms": "1 is the centre, 2 leaves it, and 3 or an atom like it attacks. Protons on N, O, S and halogens are free to move, so the names are of the starting forms.", "total_charge": 0, "method": {"search": "A learned potential (OrbMol-v2), with a correction for the solvent that we fitted to DFT, searched at random for the complexes, intermediates and saddles, with protons passing directly or by way of the other molecules. It kept only paths on which the named etchant breaks the named bond, though a water may bind the centre too, and which leave the cluster's other bonds whole. So an attack by another of the molecules, on another bond or on a capping group may be faster. Most of that search ran on a quicker network that we taught to copy the potential, which then refined the lowest. All structures are closed shells, so no path by way of radicals, or of the solid's own electrons and holes, was searched.", "structures_and_vibrations": "B3LYP-D4 in PySCF, in a C-PCM continuum of water with SMD's radii (but at least 2 Å for metals), then converged the lowest candidates, followed each saddle downhill to both its ends by relaxations in short steps, and gave the vibrations, by differences of its forces. Its basis is def2-SVP on H to F, and def2-TZVP on heavier atoms without the main groups' f functions, with diffuse functions on N, chalcogens and halogens. Every structure, vibration and energy here is from DFT or beyond. ", "energies": "Final energies are single points by PySCF, in the def2-TZVPD basis with density fitting, in SMD's continuum of water at 25 °C, with SMD18's radii for Br and I and at least 2 Å for each metal. Elements past Kr have def2's scalar-relativistic core potentials, and there is no other relativity, no spin–orbit coupling and no counterpoise correction. The second continuum is C-PCM, with 1.2 times the van der Waals radii (1.32 Å for H, and at least 2.4 Å for metals) and no surface tensions. The values in a vacuum are on the same structures. There most ions with two or more negative charges don't bind their last electrons, which only the basis holds in. CCSD(T) is a composite estimate of its basis limit in a vacuum, with ωB97M-V's solvation energy added: Hartree–Fock in quadruple zeta, MP2's correlation extrapolated from triple and quadruple zeta (both by PySCF), and Psi4's DLPNO-CCSD(T) less its local MP2 in triple zeta, with its normal cut-offs, but for a tight one on pairs and looser ones on triples. The bases are jun-cc-pV(n+d)Z for H, B to F and Al to Cl, cc-pwCVnZ for the d block, and aug-cc-pwCVnZ less its highest diffuse shell for the heavier p block, with core potentials from Cu on. The d block's outer cores and the heavier p block's d shells are correlated, and other cores are frozen. On 14 small reactions of ours, the local approximation was 0.014 eV (0.6% of their mean size) from canonical CCSD(T) on average, and at most 0.04 eV (3%), and bound every complex a little too weakly.", "charges_and_bond_orders": "Charges, Wiberg's bond orders (both in intrinsic atomic orbitals) and frontier levels are ωB97M-V's in SMD. Atoms are numbered by their lines in that point's own structure, and angles are in degrees.", "free_energies": "A free energy adds to each method's energy the zero-point and thermal terms of a rigid rotor and harmonic oscillator, with Grimme's free-rotor entropy for soft modes, at 1 mol/L. Each state is the lowest arrangement that was found for it, with no symmetry number or entropy of conformers, so values are for one bond. Changes of conformer and of hydrogen bonds, the moves of protons away from an intermediate's centre or within the reactants' and products' complexes, and a metal's uptake of water are all taken to be fast.", "barriers_and_rates": "The barrier is the largest rise in free energy along the path, from the separate reactants, their complex, or any intermediate that is reached before that rise's top. B3LYP-D4, with estimated thermal terms, judges which minima off the path are so reached. But where such a minimum seemed deep enough to raise the barrier, and its way in lay within about 30 kJ/mol of that top, ωB97M-V at 25 °C settles it for all methods. Every method's barrier is along the path that is lowest by ωB97M-V, which needn't be its own lowest. Rates are Eyring's, with no tunnelling or recrossing. The continuum is that of pure water at 25 °C at every temperature, which is a rough stand-in for a hot or concentrated bath, and its own entropy is counted in the energy. Bringing molecules together costs a gas's entropy here, so a barrier from the separate reactants probably grows too fast with temperature, by roughly 15 kJ/mol in 100 K, and these rates give no reliable activation energy."}, "known_errors": "These calculations missed their check against measurements, in every method. On 31 measured rates of molecules in water, ωB97M-V's barriers are 13 kJ/mol (17%) off on average, which is over a hundredfold in rate. It orders 49 of 53 clearly different pairs of molecules' rates rightly, but its differences are about as far off as the measured ones are large. Against 19 etch rates of Si, Ge and their compounds, each taken as one site's barrier, it's 27 kJ/mol (30%) off, and orders only 16 of 21 clear pairs rightly, so it doesn't predict selectivities. Its 22 activation energies are 30 kJ/mol (51%) too low on average. No molecule tested an oxidation, fluoride's attack on Si, or any bond of Si or Ge but Si–O, and nothing tested HfO₂, ZrO₂, a low-k film or any III–V compound but AlN. In our own tests, three new searches in place of the one, with an earlier and less thorough way of following them up, moved 102 barriers by 4 kJ/mol (6%) on average, 13 of them by over 10, and by at most 26. Converging and vibrating the structures again in a triple-zeta basis on every atom moved 21 smaller cases' barriers by 1.2 kJ/mol (1.4%) on average, and by at most 4. The forces leave out the grid's response. Adding it, on a finer grid, moved 34 structures' free energies by 0.3 kJ/mol on average (0.4% of a typical barrier), and by at most 3.", "separate_reactants": {"about": "The zero of every level is the cluster alone at 1 mol/L, and the etchant together with its waters at 55.3 mol/L, each in the continuum.", "cluster": {"centre": "Si2", "centre's_charge": 1.86, "centre's_neighbours": [{"atoms": "Si2–C5", "group": "CH₂(Si), which leaves", "length_ang": 1.842, "bond_order": 0.78, "charge": -1.14}, {"atoms": "Si2–O1", "group": "OH", "length_ang": 1.65, "bond_order": 0.75, "charge": -0.92, "hydrogen_bonds_accepted": 0, "angle_from_the_leaving_atom": 107}, {"atoms": "Si2–O3", "group": "OH", "length_ang": 1.645, "bond_order": 0.75, "charge": -0.92, "hydrogen_bonds_accepted": 0, "angle_from_the_leaving_atom": 108}, {"atoms": "Si2–O4", "group": "OH", "length_ang": 1.652, "bond_order": 0.75, "charge": -0.91, "hydrogen_bonds_accepted": 0, "angle_from_the_leaving_atom": 115}], "highest_filled_eV": -10.857, "lowest_empty_eV": 0.716}, "etchant_with_its_waters": {"molecules": "H₂O", "highest_filled_eV": -11.678}}, "mechanism": "direct: no adduct of the new group was found to lie on the path", "lowest_path_found": [{"point": "the reactants' complex", "molecules": "Si₂CH₈O₃ + H₂O", "free_energy_at_25_C_kJ_per_mol": {"ωB97M-V": 8.7, "PBE0-D3(BJ)": 5.5, "r²SCAN-D4": 5.4, "LC-ωPBE-D3(BJ)": 9.8, "CCSD(T)": 9.7, "ωB97M-V in C-PCM": 9.6}, "energy_without_thermal_terms_by_ωB97M-V_kJ_per_mol": -21.2, "centre": "Si2", "centre's_charge": 1.85, "centre's_neighbours": [{"atoms": "Si2–C5", "group": "CH₂(Si), which leaves", "length_ang": 1.849, "bond_order": 0.76, "charge": -1.15}, {"atoms": "Si2–O1", "group": "OH", "length_ang": 1.653, "bond_order": 0.74, "charge": -0.92, "hydrogen_bonds_accepted": 0, "angle_from_the_leaving_atom": 106}, {"atoms": "Si2–O3", "group": "OH", "length_ang": 1.652, "bond_order": 0.74, "charge": -0.91, "hydrogen_bonds_accepted": 0, "angle_from_the_leaving_atom": 113}, {"atoms": "Si2–O4", "group": "OH", "length_ang": 1.636, "bond_order": 0.77, "charge": -0.94, "hydrogen_bonds_accepted": 0, "angle_from_the_leaving_atom": 114}]}, {"point": "saddle 1", "what": "Between the two ends of its descents, Si2–O7 forms, Si2–C5 breaks and H17 moves from O7 to C5.", "unstable_mode_per_cm": "1350i", "that_mode_mostly_changes": ["C5–H17", "O7–H17"], "free_energy_at_25_C_kJ_per_mol": {"ωB97M-V": 205.9, "PBE0-D3(BJ)": 196.8, "r²SCAN-D4": 187.2, "LC-ωPBE-D3(BJ)": 205.7, "CCSD(T)": 214.3, "ωB97M-V in C-PCM": 205.7}, "energy_without_thermal_terms_by_ωB97M-V_kJ_per_mol": 176.6, "centre": "Si2", "centre's_charge": 1.89, "centre's_neighbours": [{"atoms": "Si2–C5", "group": "CH₃(Si), which leaves", "length_ang": 2.075, "bond_order": 0.41, "charge": -1.1}, {"atoms": "Si2–O1", "group": "OH", "length_ang": 1.659, "bond_order": 0.74, "charge": -0.91, "hydrogen_bonds_accepted": 0, "angle_from_the_leaving_atom": 114}, {"atoms": "Si2–O3", "group": "OH", "length_ang": 1.66, "bond_order": 0.74, "charge": -0.91, "hydrogen_bonds_accepted": 0, "angle_from_the_leaving_atom": 118}, {"atoms": "Si2–O4", "group": "OH", "length_ang": 1.693, "bond_order": 0.66, "charge": -0.94, "hydrogen_bonds_accepted": 0, "angle_from_the_leaving_atom": 93}, {"atoms": "Si2–O7", "group": "OH", "length_ang": 1.91, "bond_order": 0.4, "charge": -0.86, "hydrogen_bonds_accepted": 1, "angle_from_the_leaving_atom": 79}], "other_changing_bonds": [{"atoms": "C5–H17", "length_ang": 1.325, "bond_order": 0.44}, {"atoms": "O7–H17", "length_ang": 1.286, "bond_order": 0.32}]}, {"point": "the products' complex", "molecules": "SiH₄O₄ + SiCH₆", "free_energy_at_25_C_kJ_per_mol": {"ωB97M-V": -66.8, "PBE0-D3(BJ)": -62.6, "r²SCAN-D4": -71.4, "LC-ωPBE-D3(BJ)": -61.7, "CCSD(T)": -65.9, "ωB97M-V in C-PCM": -67.1}, "energy_without_thermal_terms_by_ωB97M-V_kJ_per_mol": -94.9, "centre": "Si2", "centre's_charge": 1.96, "centre's_neighbours": [{"atoms": "Si2–C5", "group": "CH₃(Si), which leaves", "length_ang": 4.372, "bond_order": 0, "charge": -0.89}, {"atoms": "Si2–O1", "group": "OH", "length_ang": 1.632, "bond_order": 0.75, "charge": -0.92, "hydrogen_bonds_accepted": 0}, {"atoms": "Si2–O3", "group": "OH", "length_ang": 1.635, "bond_order": 0.75, "charge": -0.91, "hydrogen_bonds_accepted": 0}, {"atoms": "Si2–O4", "group": "OH", "length_ang": 1.637, "bond_order": 0.74, "charge": -0.91, "hydrogen_bonds_accepted": 0}, {"atoms": "Si2–O7", "group": "OH", "length_ang": 1.634, "bond_order": 0.75, "charge": -0.92, "hydrogen_bonds_accepted": 0}]}], "barrier": {"at_25_C_kJ_per_mol": {"ωB97M-V": 205.9, "PBE0-D3(BJ)": 196.8, "r²SCAN-D4": 187.2, "LC-ωPBE-D3(BJ)": 205.7, "CCSD(T)": 214.3, "ωB97M-V in C-PCM": 205.7}, "range_over_the_methods_kJ_per_mol": 27.1, "that_range_as_percent_of_ωB97M-V's_barrier": 13, "by_ωB97M-V_it_runs": "from the separate reactants to saddle 1", "its_parts_by_ωB97M-V_kJ_per_mol": {"energy_in_a_vacuum": 153.6, "the_continuum": 23.0, "zero_point_energy": 1.6, "thermal_enthalpy": -4.7, "minus_T_times_entropy": 32.4}, "the_same_rise_by_the_structures'_B3LYP-D4_kJ_per_mol": 223.1}, "rates": [{"celsius": 25, "barrier_by_ωB97M-V_kJ_per_mol": 205.9, "log10_of_the_rate_per_second_in_pure_water": {"ωB97M-V": -23.3, "PBE0-D3(BJ)": -21.7, "r²SCAN-D4": -20.0, "LC-ωPBE-D3(BJ)": -23.3, "CCSD(T)": -24.8, "ωB97M-V in C-PCM": -23.2}}, {"celsius": 80, "barrier_by_ωB97M-V_kJ_per_mol": 211.9, "log10_of_the_rate_per_second_in_pure_water": {"ωB97M-V": -18.5, "PBE0-D3(BJ)": -17.1, "r²SCAN-D4": -15.7, "LC-ωPBE-D3(BJ)": -18.4, "CCSD(T)": -19.7, "ωB97M-V in C-PCM": -18.4}}, {"celsius": 160, "barrier_by_ωB97M-V_kJ_per_mol": 220.5, "log10_of_the_rate_per_second_in_pure_water": {"ωB97M-V": -13.6, "PBE0-D3(BJ)": -12.5, "r²SCAN-D4": -11.4, "LC-ωPBE-D3(BJ)": -13.6, "CCSD(T)": -14.6, "ωB97M-V in C-PCM": -13.6}}], "another_path": {"mechanism": "dissociative: the bond breaks before the new group binds", "points": ["the reactants' complex", {"point": "saddle 2", "what": "Between the two ends of its descents, Si2–C5 breaks, H8 moves from O1 to O7 and H16 moves from O7 to C5.", "unstable_mode_per_cm": "1302i", "that_mode_mostly_changes": ["O7–H16", "C5–H16"], "free_energy_at_25_C_kJ_per_mol": {"ωB97M-V": 218.9, "PBE0-D3(BJ)": 202.7, "r²SCAN-D4": 191.5, "LC-ωPBE-D3(BJ)": 216.7, "CCSD(T)": 227.7, "ωB97M-V in C-PCM": 225.1}, "energy_without_thermal_terms_by_ωB97M-V_kJ_per_mol": 195.0, "centre": "Si2", "centre's_charge": 1.86, "centre's_neighbours": [{"atoms": "Si2–C5", "group": "CH₃(Si), which leaves", "length_ang": 1.995, "bond_order": 0.49, "charge": -1.13}, {"atoms": "Si2–O1", "group": "O", "length_ang": 1.577, "bond_order": 1.04, "charge": -1.11, "hydrogen_bonds_accepted": 1, "angle_from_the_leaving_atom": 110}, {"atoms": "Si2–O3", "group": "OH", "length_ang": 1.644, "bond_order": 0.74, "charge": -0.91, "hydrogen_bonds_accepted": 0, "angle_from_the_leaving_atom": 103}, {"atoms": "Si2–O4", "group": "OH", "length_ang": 1.648, "bond_order": 0.72, "charge": -0.92, "hydrogen_bonds_accepted": 0, "angle_from_the_leaving_atom": 105}], "other_changing_bonds": [{"atoms": "O1–H8", "length_ang": 1.466, "bond_order": 0.22}, {"atoms": "C5–H16", "length_ang": 1.348, "bond_order": 0.45}, {"atoms": "O7–H8", "length_ang": 1.054, "bond_order": 0.61}, {"atoms": "O7–H16", "length_ang": 1.312, "bond_order": 0.34}]}, {"point": "intermediate 1", "what": "an intermediate with the bond broken and nothing in its place", "molecules": "SiH₂O₃ + SiCH₆ + H₂O", "free_energy_at_25_C_kJ_per_mol": {"ωB97M-V": 135.7, "PBE0-D3(BJ)": 131.1, "r²SCAN-D4": 119.7, "LC-ωPBE-D3(BJ)": 144.0, "CCSD(T)": 139.4, "ωB97M-V in C-PCM": 142.8}, "energy_without_thermal_terms_by_ωB97M-V_kJ_per_mol": 110.3, "centre": "Si2", "centre's_charge": 1.84, "centre's_neighbours": [{"atoms": "Si2–C5", "group": "CH₃(Si), which leaves", "length_ang": 3.772, "bond_order": 0, "charge": -0.89}, {"atoms": "Si2–O1", "group": "OH", "length_ang": 1.625, "bond_order": 0.77, "charge": -0.9, "hydrogen_bonds_accepted": 0, "angle_from_the_leaving_atom": 72}, {"atoms": "Si2–O3", "group": "O", "length_ang": 1.539, "bond_order": 1.26, "charge": -1.12, "hydrogen_bonds_accepted": 0, "angle_from_the_leaving_atom": 142}, {"atoms": "Si2–O4", "group": "OH", "length_ang": 1.608, "bond_order": 0.8, "charge": -0.92, "hydrogen_bonds_accepted": 0, "angle_from_the_leaving_atom": 71}], "imaginary_modes_counted_as_real_per_cm": ["42i"]}, {"point": "saddle 3", "what": "Between the two ends of its descents, Si2–O7 forms.", "unstable_mode_per_cm": "142i", "that_mode_mostly_changes": ["Si2–O7"], "free_energy_at_25_C_kJ_per_mol": {"ωB97M-V": 146.1, "PBE0-D3(BJ)": 145.5, "r²SCAN-D4": 132.1, "LC-ωPBE-D3(BJ)": 156.2, "CCSD(T)": 151.2, "ωB97M-V in C-PCM": 151.2}, "energy_without_thermal_terms_by_ωB97M-V_kJ_per_mol": 122.1, "centre": "Si2", "centre's_charge": 1.84, "centre's_neighbours": [{"atoms": "Si2–C5", "group": "CH₃(Si), which leaves", "length_ang": 3.784, "bond_order": 0, "charge": -0.89}, {"atoms": "Si2–O1", "group": "OH", "length_ang": 1.62, "bond_order": 0.77, "charge": -0.89, "hydrogen_bonds_accepted": 0, "angle_from_the_leaving_atom": 72}, {"atoms": "Si2–O3", "group": "OH", "length_ang": 1.619, "bond_order": 0.78, "charge": -0.89, "hydrogen_bonds_accepted": 0, "angle_from_the_leaving_atom": 69}, {"atoms": "Si2–O4", "group": "O", "length_ang": 1.538, "bond_order": 1.24, "charge": -1.11, "hydrogen_bonds_accepted": 0, "angle_from_the_leaving_atom": 140}, {"atoms": "Si2–O7", "group": "OH₂", "length_ang": 2.917, "bond_order": 0.06, "charge": -0.8, "hydrogen_bonds_accepted": 0, "angle_from_the_leaving_atom": 145}]}, "the products' complex"], "barrier_at_25_C_kJ_per_mol": {"ωB97M-V": 218.9, "PBE0-D3(BJ)": 202.7, "r²SCAN-D4": 191.5, "LC-ωPBE-D3(BJ)": 216.7, "CCSD(T)": 227.7, "ωB97M-V in C-PCM": 225.1}}, "net_reaction": {"about": "That bond's reaction with the neutral reagent, between separate molecules in the continuum with no explicit water, each at 1 mol/L but for water, which is pure. Against eight measured equilibria, ωB97M-V's net reactions are 28 kJ/mol (109%) too favourable for the four in which HF replaces a borate's OH, and 6 (47%) off on average for the rest.", "smiles": "O + O[Si](O)(O)C[SiH3] >> C[SiH3] + O[Si](O)(O)O", "free_energy_at_25_C_kJ_per_mol": {"ωB97M-V": -95.7, "PBE0-D3(BJ)": -90.2, "r²SCAN-D4": -100.4, "LC-ωPBE-D3(BJ)": -89.5, "CCSD(T)": -96.1, "ωB97M-V in C-PCM": -101.7}, "energy_without_thermal_terms_by_ωB97M-V_kJ_per_mol": -82.9}, "other_saddles_or_held_points": {"about": "These are the structures' own B3LYP-D4 energies, with no thermal terms, above the reactants' complex. None is on the paths above.", "list": [{"between": ["the reactants' complex", "a side reaction's product"], "is_a_saddle": true, "energy_kJ_per_mol": 151.0, "changing_bonds_ang": ["Si–O 1.93", "O–H 1.13", "O–H 1.33"]}]}, "starts_in_the_search": 9510, "series": ["Si–CH₂SiH₃, with OH or F on the centre, in which what changes is the number of F groups on the centre", "Si(OH)₃ bound to a bridging C, in which what changes is the group that leaves", "Si(OH)–CH₂SiH₃, with OH or CH₂SiH₃ on the centre, in which what changes is the number of CH₂SiH₃ groups on the centre", "Si(OH)₃ bound to SiH₃ through a bridge, in which what changes is the bridge", "Si(OH)₃–CH₂SiH₃ with each etchant"], "structures_ang": {"the separate cluster": ["O -1.089 -1.054 -1.231", "Si 0.405 -0.538 -0.759", "O 1.176 -1.625 0.206", "O 1.382 -0.367 -2.080", "C 0.154 1.007 0.211", "Si -0.851 0.900 1.792", "H -1.162 -1.797 -1.848", "H 1.518 -2.446 -0.178", "H 1.048 0.132 -2.840", "H -0.332 1.747 -0.449", "H 1.149 1.413 0.467", "H -0.219 -0.029 2.763", "H -0.950 2.239 2.430", "H -2.228 0.418 1.516"], "the reactants' complex": ["O -0.911 -1.138 1.331", "Si 0.599 -0.937 0.688", "O 1.714 -1.871 1.468", "O 0.690 -1.525 -0.836", "C 0.962 0.871 0.828", "Si -0.255 2.080 0.073", "O -1.224 -0.873 -2.638", "H -1.282 -2.033 1.369", "H 1.907 -1.669 2.396", "H -0.015 -1.278 -1.487", "H 1.952 1.052 0.371", "H 1.057 1.123 1.900", "H -0.457 1.804 -1.374", "H 0.247 3.473 0.204", "H -1.577 2.001 0.746", "H -1.303 0.094 -2.680", "H -2.104 -1.175 -2.359"], "saddle 1": ["O 2.343 0.667 0.325", "Si 1.006 0.509 -0.643", "O 0.574 1.542 -1.869", "O 1.663 -0.664 -1.673", "C -0.434 -0.793 0.091", "Si -1.922 -0.995 1.263", "O 0.042 1.651 0.547", "H 2.238 1.286 1.063", "H 0.856 1.248 -2.749", "H 2.118 -1.401 -1.242", "H 0.266 -1.555 0.470", "H -0.845 -1.100 -0.883", "H -2.407 -2.392 1.161", "H -1.508 -0.711 2.658", "H -3.006 -0.062 0.870", "H -0.528 2.304 0.109", "H -0.456 0.466 0.502"], "the products' complex": ["O 3.413 0.312 1.339", "Si 1.958 0.297 0.600", "O 1.937 1.762 -0.126", "O 0.683 0.091 1.607", "C -1.865 -1.292 -0.807", "Si -2.179 0.540 -0.614", "O 1.928 -0.971 -0.430", "H 3.709 -0.484 1.805", "H 1.125 2.044 -0.574", "H 0.432 0.815 2.200", "H -2.788 -1.865 -0.624", "H -1.101 -1.634 -0.091", "H -2.571 0.881 0.779", "H -0.970 1.335 -0.957", "H -3.274 0.986 -1.517", "H 1.078 -1.296 -0.764", "H -1.513 -1.519 -1.827"], "saddle 2": ["O 1.861 -0.010 1.433", "Si 1.185 -1.021 0.429", "O 2.140 -1.777 -0.675", "O 0.379 -2.301 1.083", "C -0.169 -0.078 -0.693", "Si -1.876 0.745 -1.006", "O -0.044 1.546 1.400", "H 0.869 1.057 1.598", "H 2.776 -1.238 -1.168", "H -0.092 -2.154 1.917", "H 0.452 0.318 -1.514", "H -0.556 -1.075 -0.981", "H -1.743 2.217 -0.934", "H -2.315 0.339 -2.359", "H -2.829 0.260 0.016", "H -0.206 0.734 0.382", "H 0.165 2.438 1.073"], "intermediate 1": ["O -1.045 -1.949 1.334", "Si 0.408 -1.453 0.802", "O 1.533 -2.407 0.363", "O 0.611 0.002 1.455", "C -2.180 0.908 -0.596", "Si -0.692 0.310 -1.520", "O 2.813 1.371 0.967", "H -1.334 -2.848 1.113", "H 1.462 0.504 1.280", "H 2.939 1.476 0.010", "H -2.622 1.761 -1.137", "H -2.936 0.111 -0.524", "H -0.981 -0.218 -2.872", "H -0.139 -0.952 -0.830", "H 0.459 1.236 -1.534", "H -1.907 1.237 0.418", "H 3.611 0.910 1.271"], "saddle 3": ["O -0.460 -0.322 1.416", "Si 0.105 0.938 0.568", "O 1.625 0.518 0.202", "O -0.470 2.365 0.579", "C 0.193 -2.120 -1.659", "Si -1.078 -0.781 -1.795", "O 1.084 2.101 3.057", "H 0.552 1.794 3.807", "H 0.482 2.674 2.551", "H 2.187 1.153 -0.270", "H -0.132 -2.988 -2.256", "H 1.163 -1.773 -2.046", "H -0.596 0.462 -1.032", "H -2.383 -1.090 -1.172", "H -1.248 -0.236 -3.160", "H 0.316 -2.439 -0.613", "H -1.340 -0.256 1.819"]}, "run_times": ["search by a learned potential (OrbMol-v2) plus a model of solvation, 2 runs (14 to 17 atoms): 36 to 1,395 s each on 16 vCPUs (AMD EPYC).", "convergence of saddles, with the descents to their ends, by B3LYP-D4 in C-PCM water, in PySCF, 4 runs (17 atoms): 492 to 672 s each on 4 vCPUs (AMD EPYC, Intel Xeon).", "relaxation of the lowest candidates by B3LYP-D4 in C-PCM water, in PySCF, 7 runs (3 to 17 atoms): 17 to 429 s each on 4 vCPUs (AMD EPYC, Intel Xeon).", "vibrations by B3LYP-D4 in C-PCM water, in PySCF, 6 runs (17 atoms): 135 to 229 s each on 16 vCPUs (AMD EPYC, Intel Xeon).", "vibrations by B3LYP-D4 in C-PCM water, in PySCF, 4 runs (3 to 14 atoms): 7 to 440 s each on 4 vCPUs (AMD EPYC, Intel Xeon).", "search by a learned potential (OrbMol-v2) plus a model of solvation, 3 runs (3 to 9 atoms): 10 to 208 s each on 4 vCPUs (AMD EPYC, Intel Xeon).", "def2-TZVPD single points in PySCF, in four functionals in SMD water, and in ωB97M-V also in C-PCM and a vacuum, 10 runs (3 to 17 atoms): 18 to 409 s each on 4 vCPUs (AMD EPYC, Intel Xeon)."]}